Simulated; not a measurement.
{"formula": "La2MgPtO6", "space_group": "P2_1/c", "property": "Seebeck coefficient against doping and temperature", "of": {"carriers": "electrons"}, "method": {"name": "Boltzmann equation at a constant relaxation time, on HSE06's bands with spin–orbit coupling, as our own script fitted them to its levels and r²SCAN's", "program": "The DFT code and BoltzTraP2 26.3.1"}, "notes": ["BoltzTraP2 interpolated the bands from 126 k-points that symmetry leaves distinct, and misses further points near the edges by about 1 meV.", "Each mass is that of one parabolic band with as many electrons and the same conductivity or Seebeck coefficient.", "The values without an axis are for grains of all orientations side by side. In so low a symmetry the axes are the conductivity's principal ones, which are found anew at each doping and temperature.", "While one sign of carrier conducts, the coefficient depends on how the relaxation time changes with energy, and not on its length. The second set of values has scattering in proportion to the density of states, which in doped crystals missed measurements by more, nearly always falling short, and sometimes had the wrong sign.", "Doping only moves the Fermi level in the static crystal's bands, which is crude at 10²¹ per cm³. Phonon drag and polarons are left out, and whether the crystal can be so doped or so heated isn't calculated.", "The remaining notes are on the crystal's structure and ground state.", "In our tests on compounds of Rh, Ir, Pd, Pt or Au with oxygen or a halogen, the gap in r²SCAN was typically 30 to 50% narrower than HSE06's, which may itself be too wide."], "caution": "Some of these results are doubtful; see the notes after them.", "values": {"net_doping_per_cm3": [1e+18, 1e+19, 1e+20, 1e+21], "seebeck_coefficient_microvolt_per_K": {"300 K": [-649, -451, -258, -97], "600 K": [-736, -538, -341, -154], "900 K": [-777, -578, -380, -186]}, "seebeck_coefficient_with_scattering_by_density_of_states_microvolt_per_K": {"300 K": [-584, -386, -200, -54], "600 K": [-678, -480, -284, -104], "900 K": [-727, -529, -332, -141]}, "seebeck_coefficient_by_axis_microvolt_per_K": {"best conducting": {"300 K": [-650, -452, -259, -98], "600 K": [-739, -541, -344, -158], "900 K": [-782, -584, -386, -192]}, "second": {"300 K": [-649, -452, -258, -97], "600 K": [-735, -537, -340, -152], "900 K": [-774, -576, -378, -182]}, "third": {"300 K": [-648, -450, -257, -95], "600 K": [-734, -535, -338, -151], "900 K": [-773, -574, -376, -181]}}, "conductivity_over_relaxation_time_1e18_per_ohm_m_s": {"300 K": [0.016, 0.16, 1.6, 14], "600 K": [0.014, 0.14, 1.4, 12], "900 K": [0.011, 0.11, 1.1, 10]}, "conductivity_over_relaxation_time_by_axis_1e18_per_ohm_m_s": {"best conducting": {"300 K": [0.019, 0.19, 1.8, 17], "600 K": [0.016, 0.16, 1.6, 15], "900 K": [0.013, 0.13, 1.3, 12]}, "second": {"300 K": [0.016, 0.16, 1.6, 14], "600 K": [0.013, 0.13, 1.3, 12], "900 K": [0.011, 0.11, 1.1, 9.8]}, "third": {"300 K": [0.014, 0.14, 1.4, 12], "600 K": [0.012, 0.12, 1.2, 11], "900 K": [0.0097, 0.096, 0.95, 8.6]}}, "fermi_level_above_the_conduction_band_bottom_eV": {"300 K": [-0.13, -0.07, 0.0, 0.1], "600 K": [-0.32, -0.2, -0.08, 0.07], "900 K": [-0.53, -0.35, -0.17, 0.03]}, "conductivity_mass_in_electron_masses": {"300 K": [1.7, 1.7, 1.8, 2.0], "600 K": [2.0, 2.0, 2.1, 2.3], "900 K": [2.5, 2.5, 2.5, 2.8]}, "seebeck_mass_in_electron_masses": {"300 K": [3.3, 3.3, 3.4, 3.5], "600 K": [3.3, 3.3, 3.3, 3.2], "900 K": [3.0, 3.0, 3.0, 2.8]}, "highest_power_factor_over_relaxation_time_1e10_W_per_m_K2_s": {"300 K": 15, "600 K": 30, "900 K": 35}, "doping_at_that_power_factor_per_cm3": {"300 K": 5e+20, "600 K": 8e+20, "900 K": 1e+21}, "seebeck_coefficient_at_that_power_factor_microvolt_per_K": {"300 K": -141, "600 K": -169, "900 K": -186}, "gap_of_these_bands_eV": 3.82}, "structure": {"cell": {"a": 5.589, "b": 5.642, "c": 9.692, "beta": 125.23}, "sites": [["La", "4e", 0.2589, 0.0414, 0.7498], ["Mg", "2a", 0, 0, 0], ["Pt", "2d", 0.5, 0, 0.5], ["O", "4e", 0.1695, 0.0187, 0.2519], ["O", "4e", 0.2567, 0.7087, 0.0443], ["O", "4e", 0.3372, 0.2129, 0.0446]], "relaxed_in": "r²SCAN", "starting_structure": "a calculated one from the Open Quantum Materials Database"}, "ground_state": {"method": "r²SCAN", "program": "dft", "energy_above_hull_meV_per_atom": 0, "magnetic_order": "none"}, "notes_on_the_results": {"notes": ["The bands are r²SCAN's, corrected by a fit to HSE06's own levels at 38 k-points. Near the edges the fit misses a point that is left out of it by about 2 meV, on average.", "The bands have a gap of 3.82 eV, against a gap of 2.51 eV in r²SCAN with spin–orbit coupling. HSE06 places f bands only roughly, so these results would be unreliable if the narrow f bands of La lay near a band edge, which this calculation doesn't tell.", "Within 0.3 eV of their bottom, the conduction bands have minima at the zone-boundary point k = (0.5, 0.5, −0.5) (one valley, shared by 2 bands) and at Γ (one valley, 0.01 eV higher). Here k is in the reciprocal axes of the conventional cell. Valleys with a barrier of under 15 meV between them count as one.", "The highest power factor is sought among the dopings of 10¹⁷ to 10²¹ per cm³ that give the coefficient the carriers' own sign, and leave the Fermi level within 0.5 eV of the gap. At 900 K it is still rising at one of those limits."], "on_the_method": {"known_error": "In our only tests with gaps over 1 eV in r²SCAN, on three oxides and TiCoSb, whose gaps reach 2.2 eV, it fell short of all 14 measured coefficients, typically by a third."}}, "run_times": {"this_property": ["r²SCAN+SOC single point with band energies, 4 runs (20 atoms, 36 k-points): from 14 s (bands at 8 k-points) to 35 s (bands at 55 k-points) on 16 vCPUs (AMD EPYC), summing to 1.8 min.", "Gaussian-process model of a hybrid's correction to the bands, 3 runs: 2 s each on 4 vCPUs (AMD EPYC), summing to 6 s.", "HSE06+SOC single point with band energies, 3 runs (20 atoms, 18 k-points, light settings): from 1.8 min (bands at 9 k-points) to 2.2 min (bands at 12 k-points) on 32 vCPUs (AMD EPYC), summing to 5.8 min.", "BoltzTraP2, band interpolation and Boltzmann transport (20 atoms, 10 bands, 126 irreducible k-points): 7 s on 4 vCPUs (AMD EPYC).", "BoltzTraP2, band interpolation and search for valleys (20 atoms, 10 bands, 126 irreducible k-points): 3 s on 4 vCPUs (AMD EPYC).", "Together these used 3.6 vCPU-hours."]}}